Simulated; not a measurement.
{"formula": "VCrNiIr", "space_group": "Pmmm", "property": "optical response and colour of a metal", "method": {"name": "r²SCAN", "program": "dft", "known_error": "In our tests on 21 metals, its reflectance near 633 nm missed the measured one by 4 percentage points in the median, but by 19 to 28 in copper, TiN and AuAl₂, and in an earlier test by 38 in VN."}, "notes": ["The spectrum is that of independent particles, without local fields or spin–orbit coupling. The free electrons' damping isn't calculated, but taken as 0.1 eV. The transitions between bands are smeared by 0.1 eV, and their lifetimes, which would smooth peaks and dips, are left out.", "A reflectance is a flat surface's at normal incidence, and the colour is that of its mirror reflection in daylight. They and ε are means over polarisations. The film is free-standing and has that mean ε, and the sunlight is AM1.5G. The sphere is far smaller than the wavelength, and a value for a range is a mean over photon energy.", "These are the figures of the magnetic order that is given, and can change much with that order. The plasma energy and colour can be far off if the moments are false.", "The lowest plasmon is taken as the first energy at which ε₁ rises through zero with an ε₂ under 2, or under 5 if that zero is sharp. The strongest peak of energy loss can lie far higher. Over 8 eV ε₁ often grazes zero, so the plasmon can be many eV wide, and another zero could have counted. Its energy hasn't been tested against measurement.", "The remaining notes are on the crystal's structure and ground state.", "r²SCAN puts the magnetic metals Cr, Fe and Co too low in energy beside many of their compounds, so one that has been made can seem unstable, most of all where that element is among its competing phases.", "r²SCAN can give a metal moments that are too large, or that the real one lacks, and can choose the wrong order."], "values": {"unscreened_plasma_energy_of_free_electrons_eV": 5.35, "least_unscreened_plasma_energy_over_polarisations_eV": 4.89, "polarisation_of_plasmon_and_onset": "along c", "lowest_plasmon_eV": 12.32, "interband_onset_eV": null, "reflectance_percent": {"450 nm": 66, "550 nm": 66, "633 nm": 63, "650 nm": 63}, "permittivity_at_633_nm": {"ε1": 7.4, "ε2": 43}, "interband_ε2": {"0.5 eV": 48, "0.75 eV": 44, "1 eV": 38, "1.25 eV": 36, "1.5 eV": 39, "2 eV": 44, "3 eV": 26, "5 eV": 7.9}, "colour_CIELAB": {"L*": 85, "a*": 0, "b*": -1, "C*": 1}, "sunlight_absorbed_by_an_opaque_piece_percent": 35, "daylight_through_a_10_nm_film_percent": 9, "width_of_hyperbolic_range_eV": 0.0, "absorption_of_a_small_sphere_in_water_um2_per_um3": {"400 to 700 nm": 7.6, "700 to 1350 nm": 3.4}, "mean_interband_ε2_from_800_to_2500_nm": 40}, "structure": {"cell": {"a": 3.636, "b": 3.749, "c": 3.699}, "sites": [["V", "1a", 0, 0, 0], ["Cr", "1f", 0.5, 0.5, 0], ["Ni", "1g", 0, 0.5, 0.5], ["Ir", "1d", 0.5, 0, 0.5]], "relaxed_in": "r²SCAN", "starting_structure": "a calculated one from the Alexandria database"}, "ground_state": {"method": "r²SCAN", "program": "dft", "energy_above_hull_meV_per_atom": 57, "magnetic_order": "ferrimagnetic"}, "notes_on_the_results": {"notes": ["The free electrons' plasma energy is 5.35 eV (4.9 along a, 4.9 along b and 6.2 along c). The plasmon is given for light polarised along c, where the crystal conducts best. That polarisation's ε₁ first rises through zero at 1.23 eV, but with an ε₂ of 26 that is too damped to count as a plasmon. The lowest zero that is sharp, or has little loss, is the plasmon at 12.32 eV.", "Up to 8 eV, the mean ε₂ of the transitions between bands has a local peak of 44 at 2.0 eV. For light polarised along c, the ε₂ of the transitions between bands is already over 1 at 0.3 eV, the lowest energy that is looked at, so no onset is given. A clear window, in which it stays under 1 just above the plasmon, is looked for only where the plasmon lies under 5 eV.", "At 633 nm, depending on the polarisation, it reflects 65% along a, 63% along b and 62% along c, a contrast of 2 points by the unrounded values.", "The absorption of a small sphere of it in water has no strong, clear peak between 0.5 and 5 eV, but rises to 57 μm² per μm³ by 5 eV. The sphere's plasmon needs ε₁ near −3.5 and a small ε₂.", "From 0.73 eV to 1.23 eV, ε₁ is negative for one polarisation and positive for another, and that is the widest of several such stretches. But to count as hyperbolic it has to be larger in size than ε₂ in both, and no such range is 0.05 eV wide. Within that stretch it comes nearest at 1.10 eV, where ε is 14 + 46i along a, 4.7 + 37i along b and −8.8 + 27i along c."]}, "run_times": {"this_property": ["r²SCAN single point with independent-particle optics (4 atoms, 4,056 k-points, 2,028-point k-mesh for the optics, 70 bands, k·p interpolation between the k-points, spin-polarised): 47 s on 16 vCPUs (AMD EPYC)."]}}